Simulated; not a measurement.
{"step": "SiClI3* → SiI3* + Cl*", "face": "NiSi(010)", "about": "Part of a network of reactions for the thermal atomic layer deposition of NiSi on itself. The slab was cut from the crystal at rev-vdW-DF2's lattice (a = 5.156, b = 3.364, c = 5.600 Å), and is 6.7 Å thick, with its lowest 40% of atoms held and Ni and Si outermost. In rev-vdW-DF2 its surface energy is 16% above that of the lowest face that was tried, (111), at chemical potentials midway between those of the film's equilibria with its two neighbouring solids. In rev-vdW-DF2's tests of this slab with Cl, CO and an adatom, a finer k-mesh than the energies' moved an energy of adsorption by up to 0.01 eV (0.9%), a wider cell (where the site was the same) by 0.05 eV (3.9%), and more held layers by 0.03 eV (2.3%), where the percentages are of those energies' mean size. Large adsorbates in the wide cell also shift the top atoms sideways, by up to 0.5 Å, which those tests don't cover. ", "method": "Plane-wave PAW DFT in our DFT code. rev-vdW-DF2 made the structures and vibrations, from starts that learned potentials proposed, and r²SCAN+rVV10, optB88-vdW and RPBE are single points on those structures. optB88-vdW is close kin to rev-vdW-DF2, so their agreement shows little, and RPBE has no dispersion, so it binds large fragments too weakly. A star marks what is adsorbed. Each fragment is alone in its cell on a clean face, where a film that grows is crowded and rough. Energies are electronic, with no zero-point energy unless they say so. The slab is Ni40Si40, with its lowest 32 atoms held, in a cell of 1.16 nm² by 25 Å, with a dipole correction. Its k-mesh is 2×2 shifted for structures and 3×3 shifted for energies, which are extrapolated from a Gaussian smearing of 0.2 eV. Each energy had a search for lower electronic states. rev-vdW-DF2's also tested for a magnet, and the other methods have spin only where it found one. Wavenumbers are with the slab held still, so by the reduced mass the stretch of a bond to one of its atoms is too low, by up to about half where that atom is much the lighter. Reactants and products are each at their lowest found, and apart, from runs that aren't among those timed here. For a metal complex that any cycle doses, a whole silane, H2, O2, O3 and N2O, that is only among the forms in which it lands from the gas. Free molecules and solids were relaxed in rev-vdW-DF2 too, in cells and meshes of their own, and each method has one cutoff for them and the slab. Atoms count as bonded within 1.22 times the sum of their covalent radii plus 0.1 Å, and hollows of different stacking aren't told apart.", "search": "The learned potential PET-MAD began 36 scans and 80 guesses with the bonds half made, and refined the lowest. Another learned potential climbed from 32 copies of the lowest tops. DFT tried 4 of the lowest paths, and a lower one may exist. Moves between sites and conformers are taken to be faster than the step. One calculator jumped between all these structures, which is the likely cause of any warning on its trajectory's energy.", "known_errors": ["Against 15 barriers of small molecules on Ru, Rh, Ir and NiAl, derived from measurements (three are those of functionals that match molecular beams, one of them RPBE), the mean absolute error was 0.41 eV (46% of the mean size) in rev-vdW-DF2, 0.50 (55%) in r²SCAN+rVV10, 0.35 (39%) in optB88-vdW and 0.16 (18%) in RPBE. On average rev-vdW-DF2 put the 7 from the gas 0.56 eV (77%) too low, the 5 splittings on the surface 0.29 eV (31%) too low and the 3 recombinations 0.28 eV (22%) too high. In rev-vdW-DF2, 29 differences between them of over 0.2 eV (0.87 on average) were 58% off, and 86% had the right sign. So rev-vdW-DF2 missed our pass mark (0.2 eV and 25%, with differences under 50% off and 85% right in sign). RPBE met it. Trends between faces are barely tested. No measured case had a halogen, a precursor or a large ligand, or was on Mo or a silicide.", "A random 162 steps were searched again on PET-MAD alone, about three times as hard and from another seed. In rev-vdW-DF2 its top was over 0.1 eV lower (about 14% of a typical barrier) in 24, and that much higher in 11. Only 10 of the lower ones were converged saddles that lead to the products, and those were at most 0.5 eV lower.", "As a test of the program alone, VASP made r²SCAN+rVV10 single points on the same structures for 1099 steps of smaller fragments without spin. Its barriers differed from our DFT code's by a mean 0.004 eV (0.6% of their mean size), and by at most 0.03."], "outcome": "On the lowest proposed path DFT couldn't converge this step's saddle, so the barrier is only an estimate, which may be too high or too low. The top is no stationary point: DFT relaxed it with its reacting coordinates held where PET-MAD's path was highest, and with springs on any other bond within the adsorbate that was about to part. ", "in_rev-vdW-DF2": {"apart": {"Cl*": "Cl to 1 Si", "SiI3*": "I to 1 Ni (×2); Si to 1 Si; I to 1 Ni and 2 Si"}, "at_the_top": {"bonds_to_the_slab_Å": {"I3–Si(s)": [2.69], "I4–Ni(s)": [2.66, 2.83], "I5–Si(s)": [2.68]}, "own_bonds_Å": {"Cl1–Si2": 2.13, "Si2–I3": 3.0, "Si2–I4": 2.8, "Si2–I5": 3.0}, "bader_charge_e": -0.67, "bader_charges_e": {"Cl1": -0.71, "Si2": 0.99, "I3": -0.36, "I4": -0.26, "I5": -0.33}, "work_function_eV": {"clean": 5.01, "with_it": 5.1}, "d_band_centre_of_the_bonded_atoms_when_clean_eV": -1.77, "largest_move_of_a_slab_atom_Å": 0.14, "wavenumbers_cm-1": "35i 23 26 33 38 45 51 64 79 84 97 101 168 185 423", "structure_Å": "Cl1 0.00 0.00 4.96; Si2 -0.04 -0.22 2.84; I3 -3.01 -0.41 2.47; I4 0.40 2.50 2.30; I5 2.86 -0.70 2.23; Si(s) -4.16 -0.47 0.03; Ni(s) -0.67 3.79 0.02; Ni(s) -0.08 1.25 0.00; Si(s) 1.43 -0.47 -0.03"}}, "notes": ["SiClI3* has no energy, as it relaxed to SiClI2* + I*."], "doubts": ["Some of these results are doubtful; see the notes after them."], "notes_on_the_results": {"doubts": ["On PET-MAD the molecule broke as it landed in 21 of 112 tries, so it probably also has a faster way to split than this one."]}, "run_times": ["a search for a fragment's poses with the learned potential PET-MAD (85 atoms): 643 s on 16 vCPUs (Intel Xeon).", "a search for a step's saddles with the learned potential PET-MAD (85 atoms): 4,419 s on 16 vCPUs (Intel Xeon).", "rev-vdW-DF2 search for a saddle and its ends in our DFT code, with the learned potential PET-MAD choosing the steps (85 atoms): 5,990 s on 16 vCPUs (Intel Xeon).", "rev-vdW-DF2 relaxation of a slab in our DFT code (80 atoms): 40 s on 16 vCPUs (Intel Xeon).", "rev-vdW-DF2 single point on a slab in our DFT code, with a search for lower electronic states, 3 runs (80 to 85 atoms): 38 to 545 s each on 16 vCPUs (Intel Xeon).", "r²SCAN+rVV10 single point on a slab in our DFT code, with a search for lower electronic states, 2 runs (80 to 85 atoms): 149 to 477 s each on 16 vCPUs (AMD EPYC, Intel Xeon).", "optB88-vdW single point on a slab in our DFT code, with a search for lower electronic states, 2 runs (80 to 85 atoms): 35 to 66 s each on 16 vCPUs (AMD EPYC).", "RPBE single point on a slab in our DFT code, with a search for lower electronic states, 2 runs (80 to 85 atoms): 28 to 39 s each on 16 vCPUs (AMD EPYC).", "searches for saddles and their ends with a learned potential, and not DFT (85 atoms): 26 s on one shared H100.", "rev-vdW-DF2 force constants of an adsorbate by finite differences in our DFT code (85 atoms): 686 s on 16 vCPUs (Intel Xeon)."]}